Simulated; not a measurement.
{"formula": "Nd10S19", "space_group": "P4_2/n", "property": "point defect", "of": {"defect": "Se on S's site", "site": ["S", "2a", 0.25, 0.25, 0.25]}, "method": {"name": "r²SCAN supercell at one k-point, searched from several starting structures in PBEsol, corrected for its size, and set against HSE06's band edges", "program": "VASP 6.6.1, with our DFT code for the band edges and the permittivity, and pydefect 0.10.1 for the correction"}, "notes": ["An electron that might trap itself beside it wasn't sought. Only the nearest neighbours are listed, so longer bonds may be left out.", "The remaining notes are on the crystal's structure and ground state.", "Nd is calculated as trivalent, with its 4f electrons held in the core, so their moment and levels are left out. Its PAW file is pslibrary's, regenerated with an added f projector that was set by agreement with VASP."], "caution": "Some of these results are doubtful; see the notes after them.", "values": {"stable_charges": null, "transition_levels": null, "formation_energy_with_fermi_level_at_valence_band_top_eV": null, "formation_energy_with_fermi_level_in_mid_gap_eV": null}, "structure": {"origin_choice": 2, "cell": {"a": 8.967, "c": 16.221}, "sites": [["Nd", "4e", 0.75, 0.25, 0.1142], ["Nd", "8g", 0.0408, 0.1517, 0.3774], ["Nd", "8g", 0.0557, 0.1455, 0.8973], ["S", "2a", 0.25, 0.25, 0.25], ["S", "4e", 0.75, 0.25, 0.4342], ["S", "8g", 0.0298, 0.6978, 0.2509], ["S", "8g", 0.049, 0.1517, 0.0737], ["S", "8g", 0.0532, 0.1482, 0.5619], ["S", "8g", 0.0779, 0.612, 0.7501]], "relaxed_in": "r²SCAN", "starting_structure": "a calculated one from the Materials Project"}, "ground_state": {"method": "r²SCAN", "program": "our DFT code", "energy_above_hull_meV_per_atom": 0, "magnetic_order_without_4f_moments": "none"}, "notes_on_the_results": {"notes": ["Charges from +2 to −2 were calculated, in a supercell of 116 atoms whose images lie 12.7 Å apart. There, at one mean-value k-point, away from Γ, VASP relaxed 17 defect structures with PBEsol, and then, with r²SCAN, the best at each charge that the defect held. A relaxation stops, often at its first step in the second functional, once it is predicted to gain under 4 meV more in the first or 8 meV in the second, and that gain is counted. One that runs out of steps may have up to 50 meV left. The size correction (after Kumagai and Oba) uses a static permittivity of 15.8 to 18.9 by axis. Of three sites it is on the one that is lowest at a charge of 0, by 0.03 and 0.13 eV in PBEsol. Its other charges were started only there, and on another site its levels may differ. Of the six sites that S has, only three were calculated.", "The band edges are HSE06's, by our DFT code, 1.2 eV apart. Aligned by the mean electrostatic potential, HSE06's valence-band top lies 0.39 eV below r²SCAN's, and its conduction-band bottom 0.06 eV above r²SCAN's, whose gap is 0.75 eV with the supercell's settings. The 4f electrons of Nd are held in the core, so any band edge, level or trapping that they would bring is left out. Unless it is said below, a deep level stays put while those edges move, so its depth changes by that edge's shift.", "The defect's levels aren't settled, since the search for a trapped hole found only one that has at most a quarter of its orbital on any one atom, and whose depth this method can't give.", "What follows is what came out all the same, and none of it is settled. The states that are counted give no level in the gap.", "At a charge of 0, it has 4 Nd at 3.00 Å and 8 S at 3.18 to 3.51 Å, where S had 4 Nd at 2.93 Å and 8 S at 3.19 to 3.49 Å.", "Formation energy, not settled: 0.04 eV with the Fermi level in mid-gap (0.04 eV at the valence-band top and 0.04 eV at the conduction-band bottom), under the conditions of growth that favour the defect most, with chemical potentials, counted from the elements at 0 K, of −0.05 eV for Se and −0.25 eV for S, in equilibrium with solid Nd₂S₃ from the Materials Project and solid NdSeS (structure by analogy).", "These further numbers aren't settled. At a charge of +1 the search for a trapped hole found one that is bound by 0.18 eV, but only 13% of it lies on its leading atom. The distortion that traps the hole costs 0.44 eV, so that its light would peak at 0.57 eV.", "The remaining notes are on the crystal's structure and ground state.", "At its size, the gap in r²SCAN is typically 20 to 40% too narrow, by our tests, and can be under half the real one."], "on_the_method": {"known_error": "This sort of defect wasn't checked systematically, but donors' levels deeper than 0.1 eV were 0.4 eV from measured ones on average, and anion vacancies' 0.6 eV; formation energies were 0.5 eV off for Schottky and Frenkel pairs, nearly all in halides, and a like calculation of neutral oxygen vacancies was 0.8 eV off."}}, "run_times": {"this_property": ["Our DFT code, r²SCAN single point (58 atoms, 8 k-points): 35 s on 4 vCPUs (AMD EPYC).", "Our DFT code, HSE06 single point (58 atoms, 4 k-points): 3.5 min on 32 vCPUs (AMD EPYC).", "Our DFT code, r²SCAN single point with band energies (58 atoms, 18 k-points, bands at 4 k-points): 19 s on 16 vCPUs (AMD EPYC).", "Our DFT code, r²SCAN DFPT Γ-point phonons, permittivity and Born charges with their ground state (58 atoms, 36 k-points, 144-point k-mesh for the field's response in a reduced basis): 18 min on one H100 GPU.", "pydefect, finite-size charge corrections, 21 runs: 2 to 5 s each on 4 vCPUs (AMD EPYC), summing to 56 s.", "Its runs, timed or not, include those on the perfect crystal, and any on an element, but not those behind its hull of competing phases."]}}